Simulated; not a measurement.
{"formula": "Hg2Cd3SeS4", "space_group": "I-4m2", "property": "piezoelectric response", "method": {"name": "r²SCAN+rVV10, from the Berry phases and stresses of strained cells, the Born charges and the vibrations at Γ, at 0 K, with the response to a field in r²SCAN", "program": "dft", "known_error": "In our tests of r²SCAN on three crystals like wurtzite, d₃₃ was 2 to 20% from the measured one, and a soft crystal's coefficients, or those whose electrons' and atoms' parts largely cancel, can be much further off."}, "notes": ["The coefficients are the independent ones of one domain, in Voigt's notation, with x along a and y in the plane of a and b. e is for a held strain, and d for a free crystal.", "The values leave out spin–orbit coupling."], "caution": "Some of these results are doubtful; see the notes after them.", "structure": {"cell": {"a": 4.187, "c": 29.554}, "sites": [["Hg", "4e", 0, 0, 0.1953], ["Cd", "2a", 0, 0, 0], ["Cd", "4e", 0, 0, 0.4029], ["Se", "2c", 0, 0.5, 0.25], ["S", "4f", 0, 0.5, 0.0485], ["S", "4f", 0, 0.5, 0.6455]], "relaxed_in": "r²SCAN+rVV10", "starting_structure": "a calculated one, made by putting other elements into a structure from the Materials Project or the Crystallography Open Database and relaxing it with the learned potential PET-OMat"}, "values": {"largest_longitudinal_e_C_per_m2": 0.41, "largest_longitudinal_d_pC_per_N": 10.4, "largest_shear_d_pC_per_N": 18.5, "size_of_hydrostatic_d_pC_per_N": 0.0, "largest_longitudinal_g_mV_m_per_N": 81.0, "largest_thickness_coupling_k2_percent": 1.6, "largest_shear_thickness_coupling_k2_percent": 5.2, "largest_clamped_film_e31f_C_per_m2": 0.44, "largest_harvesting_figure_GPa": 1.5, "e_C_per_m2": {"e15": -0.34, "e31": -0.39}, "d_pC_per_N": {"d15": -18.5, "d31": -8.5}, "elastic_constants_GPa": {"C11": 86.4, "C12": 41.0, "C13": 55.7, "C33": 70.2, "C44": 18.5, "C66": 7.9}}, "ground_state": {"method": "r²SCAN+rVV10", "program": "dft", "energy_above_hull_meV_per_atom": 20, "magnetic_order": "none"}, "notes_on_the_results": {"notes": ["The longitudinal e is largest in size along (x, y, z) = (0.82, 0.00, 0.58), at −0.41 C/m². Of that, +0.87 comes from the electrons with the atoms held, and −1.28 from the atoms' shifts.", "A plate's most nearly longitudinal thickness vibration has a coupling k² of up to 1.6%, with the plate's normal along (x, y, z) = (0.80, 0.00, 0.61). Along it, the static permittivity with the cell held is 13.7, and the stiffness against stretching is 87 GPa. A shear thickness vibration's k² is up to 5.2%, with the normal along (x, y, z) = (0.47, 0.47, 0.74).", "In a film that its substrate holds in the plane, the transverse coefficient e₃₁,f, which is the charge on its faces for a stretch in the plane, is up to 0.44 C/m² in size, with the film's normal along (x, y, z) = (0.83, 0.00, 0.56). The harvesting figure e₃₁,f²/ε is up to 1.5 GPa, with the normal along (x, y, z) = (0.82, 0.00, 0.57), where the film's relative permittivity is 14.1.", "In size, the largest longitudinal d is 10.4 pC/N, along (x, y, z) = (0.82, 0.00, 0.58). The largest voltage coefficient g of a plate with electrodes on its faces, which is d over the free crystal's permittivity, both along its normal, is 81.0 mV m/N, along (x, y, z) = (0.80, 0.00, 0.60). The largest shear coefficient of any cut is 18.5 pC/N in size, with the field along a, and the shear in a plane that contains the field. The crystal isn't polar, so an equal pressure on all sides gives no polarisation.", "The lowest vibration at Γ, at 9 cm⁻¹, is too near zero to tell whether the crystal would distort.", "The remaining notes are on the crystal's structure and ground state.", "In r²SCAN+rVV10, a gap as narrow as this crystal's is often half the real one, or less."]}, "run_times": {"this_property": ["r²SCAN+rVV10 finite-difference Γ-point phonons with their ground state (10 atoms, 243 k-points): 4.4 min on 16 vCPUs (AMD EPYC).", "r²SCAN DFPT permittivity and Born charges with their ground state (10 atoms, 243 k-points, 1,944-point k-mesh for the field's response in a reduced basis): 10 min on 16 vCPUs (AMD EPYC).", "r²SCAN DFPT permittivity and Born charges with their ground state (10 atoms, 675 k-points, 2,880-point k-mesh for the field's response in a reduced basis): 32 min on 32 vCPUs (Intel Xeon).", "r²SCAN+rVV10 single point with Berry-phase polarisation, 5 runs (10 atoms, 11×11×11 k-mesh): 2.0 to 5.5 min each on 16 vCPUs, summing to 20 min.", "Together these used 26 vCPU-hours."]}}